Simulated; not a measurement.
{"formula": "PBr5", "space_group": "Pbcm", "property": "relaxed structure and formation energy", "method": {"name": "r²SCAN+rVV10", "program": "dft", "known_error": "On layered crystals in our tests, it missed measured formation enthalpies by 0.08 eV per atom and volumes by 1.9% on average. Its competing phases and elements may have used one too. Put on one zero, their energies agreed within 0.13 meV per atom in nine of ten, but about one magnetic run in fifty ended in another state."}, "notes": ["The hull is built from a list of measured and predicted phases of these elements, in the same method. Most of those were relaxed by a learned potential and then loosely by DFT, which in a few left the potential's cell as it was.", "A label such as Br1 counts that element's sites, in the structure's order.", "The gap of a halide in r²SCAN+rVV10 is typically 25 to 35% too narrow, by our tests."], "caution": "Some of these results are doubtful; see the notes after them.", "structure": {"cell": {"a": 5.62, "b": 17.193, "c": 8.104}, "sites": [["P", "4d", 0.0317, 0.1365, 0.25], ["Br", "4d", 0.1658, 0.7464, 0.25], ["Br", "4d", 0.2154, 0.5398, 0.25], ["Br", "4d", 0.3914, 0.9076, 0.25], ["Br", "8e", 0.2594, 0.1289, 0.0324]], "relaxed_in": "r²SCAN+rVV10", "before_relaxation": {"source": "a measured one from the Crystallography Open Database", "space_group": "Pbcm", "cell": {"a": 5.62, "b": 16.91, "c": 8.29}, "sites": [["P", "4d", 0.035, 0.125, 0.25], ["Br", "4d", 0.154, 0.737, 0.25], ["Br", "4d", 0.211, 0.538, 0.25], ["Br", "4d", 0.395, 0.9, 0.25], ["Br", "8e", 0.258, 0.123, 0.04]]}}, "values": {"formation_energy_eV_per_atom": -0.347, "energy_above_hull_meV_per_atom": 0, "cohesive_energy_eV_per_atom": 2.17, "band_gap_eV": 2.16, "gap_is_direct": false, "least_direct_gap_eV": 2.27, "density_g_per_cm3": 3.65, "volume_Å3_per_atom": 32.62, "magnetic_order": "none", "dimensions_of_bonding": 2, "is_polar": false, "nearest_neighbours_Å": {"P–Br": 2.17, "Br–Br": 3.05}, "neighbours": {"P": "4 Br (1 at 2.17, 2 at 2.18 and 1 at 2.19 Å)", "Br1": "1 P at 2.19 Å and 1 Br at 3.05 Å (P–Br–Br 174°)", "Br2": "1 P at 2.17 Å", "Br3": "4 Br (1 at 3.05, 2 at 3.08 and 1 at 3.17 Å)", "Br4": "1 P at 2.18 Å and 1 Br at 3.08 Å (P–Br–Br 171°)"}, "lowest_mixture_of_other_formulas": [{"formula": "PBr7", "space_group": "Pnma", "share_of_atoms": 0.667, "formation_energy_eV_per_atom": -0.269, "structure_is_from": "the Materials Project"}, {"formula": "PBr3", "space_group": "Pnma", "share_of_atoms": 0.333, "formation_energy_eV_per_atom": -0.396, "structure_is_from": "the Materials Project"}], "energy_above_that_mixture_meV_per_atom": -36}, "measured": ["Measured at an unlisted temperature: a = 5.620 Å, b = 16.910 Å and c = 8.290 Å (Recueil des Travaux Chimiques des Pays-Bas et de la Belgique 62, 167, 1943; COD 1528267). Cells that old were often given in kX units, and so may be 0.2% too short. The relaxed volume is 0.6% smaller. In the measured cell, the relaxed fractional coordinates put every atom within 0.20 Å of its measured place. One P atom's 4 nearest Br in the measured crystal lie at a mean of 2.12 Å, and in the relaxed one the same atoms lie at a mean of 2.18 Å. Either the calculation or the measurement may be at fault, since published coordinates are often much less sure than the cell.", "Measured: density 3.61 g/cm³ (orthorhombic, 298 K).", "Measured: density 3.6 g/cm³.", "Measured: formation enthalpy -269.9 kJ/mol (298.15 K).", "Measured: formation enthalpy -280 kJ/mol (298 K).", "Measured: formation enthalpy -0.4773 eV/atom.", "Measured: volume 32.83 Å³/atom (diffraction)."], "notes_on_the_results": {"notes": ["DFT reaches this structure both by itself and after a learned potential has taken the relaxation's first steps. No distortion of lower symmetry was looked for, except any that an order of spins or orbitals brings, so the crystal may be unstable against one.", "The strongest bonds, judged by their lengths, form layers, and the shortest contact between those is Br–Br at 3.17 Å.", "The formation energy is relative to black P (measured enthalpies usually start from red P or else from white P, which lies higher) and solid Br₂.", "Learned potentials relaxed some other structures of this formula and put them higher, and DFT didn't calculate them, so one may still be lower.", "No moments survive from a start with parallel spins.", "The band gap is indirect, from Γ to the zone-boundary point k = (0.5, 0, 0). The least direct gap lies at Γ. Here k is in the reciprocal axes of the conventional cell."]}, "run_times": {"relaxation_and_ground_state": ["r²SCAN+rVV10 single point (24 atoms, 12 k-points, spin-polarised): 11 s on 16 vCPUs (AMD EPYC).", "r²SCAN+rVV10 single point (24 atoms, 12 k-points, spin-polarised): 28 s on 4 vCPUs (AMD EPYC).", "r²SCAN+rVV10 relaxation, 4 runs (24 atoms): from 10 s (8 k-points, 6 steps) to 15 s (12 k-points, 8 steps) on 16 vCPUs (AMD EPYC), summing to 47 s.", "r²SCAN+rVV10 single point with band energies, 3 runs (24 atoms, 12 k-points): from 8 s (bands at 19 k-points) to 13 s (bands at 37 k-points) on 16 vCPUs (AMD EPYC), summing to 33 s.", "Together these used 26 vCPU-minutes."]}}